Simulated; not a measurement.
{"formula": "CaSn4Te5", "space_group": "Immm", "property": "Seebeck coefficient against doping and temperature", "of": {"carriers": "electrons"}, "method": {"name": "Boltzmann equation at a constant relaxation time, on HSE06's bands with spin–orbit coupling, as our own script fitted them to its levels and r²SCAN's", "program": "The DFT code and BoltzTraP2 26.3.1", "known_error": "In our tests on 16 doped crystals with gaps under 1 eV in r²SCAN, it missed 66 measured coefficients by 20 μV/K in the median, and nine in ten by under 70. Our checks add no k-points between the lines that a note describes, so a value can occasionally be off by several times what they show, above all where many bands cross near an edge, as in a supercell."}, "notes": ["The undoped values hang on the gap, and the coefficient above all on the assumption that electrons and holes have the same relaxation time. At 300 K they hold only for a perfect crystal, since a real one's defects can outnumber so few carriers.", "Each mass is that of one parabolic band with as many electrons and the same conductivity or Seebeck coefficient. Those are of the electrons alone, and count the undoped crystal's own among them.", "The values without an axis are for grains of all orientations side by side.", "While one sign of carrier conducts, the coefficient depends on how the relaxation time changes with energy, and not on its length. The second set of values has scattering in proportion to the density of states, which in doped crystals missed measurements by more, nearly always falling short, and sometimes had the wrong sign.", "Doping only moves the Fermi level in the static crystal's bands, which is crude at 10²¹ per cm³. Phonon drag and polarons are left out, and whether the crystal can be so doped or so heated isn't calculated.", "The remaining notes are on the crystal's structure and ground state.", "The ground state's two gaps alone don't show whether spin–orbit coupling has inverted the bands.", "With spin–orbit coupling a gap in r²SCAN+rVV10 is usually too narrow, unless the bands are inverted, so it needn't be nearer the real one than the gap without."], "caution": "The crystal's structure or ground state is in some doubt; see the notes after the results.", "values": {"net_doping_per_cm3": [1e+18, 1e+19, 1e+20, 1e+21], "seebeck_coefficient_microvolt_per_K": {"300 K": [-328, -182, -83, -46], "600 K": [-444, -309, -158, -87], "900 K": [-43, -350, -229, -125]}, "seebeck_coefficient_with_scattering_by_density_of_states_microvolt_per_K": {"300 K": [-223, -64, -20, 0], "600 K": [-240, -167, -48, -3], "900 K": [147, -140, -90, -18]}, "seebeck_coefficient_by_axis_microvolt_per_K": {"a": {"300 K": [-313, -162, -80, -52], "600 K": [-409, -296, -160, -96], "900 K": [59, -327, -237, -134]}, "b": {"300 K": [-340, -196, -86, -39], "600 K": [-466, -317, -156, -74], "900 K": [-116, -359, -221, -108]}, "c": {"300 K": [-314, -162, -72, -65], "600 K": [-415, -292, -159, -129], "900 K": [7, -351, -257, -175]}}, "conductivity_over_relaxation_time_1e18_per_ohm_m_s": {"300 K": [0.2, 1.8, 14, 75], "600 K": [0.16, 1.4, 12, 73], "900 K": [0.54, 1.2, 10, 71]}, "conductivity_over_relaxation_time_by_axis_1e18_per_ohm_m_s": {"a": {"300 K": [0.19, 1.6, 9.7, 63], "600 K": [0.13, 1.1, 8.7, 61], "900 K": [0.52, 0.97, 7.7, 59]}, "b": {"300 K": [0.34, 3.1, 28, 140], "600 K": [0.29, 2.7, 23, 130], "900 K": [0.88, 2.3, 19, 120]}, "c": {"300 K": [0.083, 0.69, 4.1, 26], "600 K": [0.056, 0.49, 3.6, 28], "900 K": [0.2, 0.42, 3.4, 31]}}, "undoped_seebeck_coefficient_microvolt_per_K": {"300 K": 152, "600 K": 81, "900 K": 62}, "undoped_seebeck_coefficient_with_scattering_by_density_of_states_microvolt_per_K": {"300 K": 394, "600 K": 265, "900 K": 182}, "undoped_seebeck_coefficient_by_axis_microvolt_per_K": {"a": {"300 K": 241, "600 K": 190, "900 K": 155}, "b": {"300 K": 83, "600 K": -8, "900 K": -10}, "c": {"300 K": 178, "600 K": 146, "900 K": 110}}, "undoped_conductivity_over_relaxation_time_1e18_per_ohm_m_s": {"300 K": 0.00039, "600 K": 0.066, "900 K": 0.55}, "undoped_conductivity_over_relaxation_time_by_axis_1e18_per_ohm_m_s": {"a": {"300 K": 0.00042, "600 K": 0.069, "900 K": 0.56}, "b": {"300 K": 0.0006, "600 K": 0.1, "900 K": 0.87}, "c": {"300 K": 0.00017, "600 K": 0.027, "900 K": 0.21}}, "undoped_carriers_of_each_sign_per_cm3": {"300 K": 740000000000000.0, "600 K": 1.7e+17, "900 K": 1.9e+18}, "fermi_level_above_the_conduction_band_bottom_eV": {"300 K": [-0.02, 0.06, 0.17, 0.41], "600 K": [-0.13, -0.01, 0.14, 0.39], "900 K": [-0.22, -0.11, 0.09, 0.36]}, "conductivity_mass_in_electron_masses": {"300 K": [0.14, 0.16, 0.2, 0.37], "600 K": [0.19, 0.2, 0.24, 0.39], "900 K": [0.25, 0.25, 0.28, 0.4]}, "seebeck_mass_in_electron_masses": {"300 K": [0.28, 0.38, 0.63, 1.5], "600 K": [0.51, 0.55, 0.71, 1.5], "900 K": [0.75, 0.76, 0.89, 1.6]}, "highest_power_factor_over_relaxation_time_1e10_W_per_m_K2_s": {"300 K": 16, "600 K": 55, "900 K": 110}, "doping_at_that_power_factor_per_cm3": {"300 K": 1e+21, "600 K": 1e+21, "900 K": 1e+21}, "seebeck_coefficient_at_that_power_factor_microvolt_per_K": {"300 K": -46, "600 K": -87, "900 K": -125}, "with_a_coefficient_of_at_least_100_microvolt_per_K": {"highest_power_factor_over_relaxation_time_1e10_W_per_m_K2_s": {"300 K": 10, "600 K": 39}, "doping_at_that_power_factor_per_cm3": {"300 K": 6e+19, "600 K": 4e+20}, "seebeck_coefficient_at_that_power_factor_microvolt_per_K": {"300 K": -108, "600 K": -100}}, "gap_of_these_bands_eV": 0.4}, "structure": {"cell": {"a": 4.485, "b": 6.333, "c": 22.481}, "sites": [["Ca", "2a", 0, 0, 0], ["Sn", "4i", 0, 0, 0.2009], ["Sn", "4i", 0, 0, 0.3999], ["Te", "2d", 0.5, 0, 0.5], ["Te", "4j", 0.5, 0, 0.1003], ["Te", "4j", 0.5, 0, 0.3005]], "relaxed_in": "r²SCAN+rVV10", "starting_structure": "a calculated one from the Alexandria database"}, "ground_state": {"method": "r²SCAN+rVV10", "program": "dft", "energy_above_hull_meV_per_atom": 19, "magnetic_order": "none"}, "notes_on_the_results": {"notes": ["The bands are r²SCAN's, corrected by a fit to HSE06's own levels at 36 k-points. Near the edges the fit misses a point that is left out of it by about 5 meV, on average.", "The bands have a gap of 0.40 eV.", "Within 0.3 eV of their bottom, the conduction bands have minima at a point near k = (0, 0.44, 0.01) (2 valleys) and at the zone-boundary point k = (0.5, 0.5, 0) (2 valleys, 0.10 eV higher). Here k is in the reciprocal axes of the conventional cell. Valleys with a barrier of under 15 meV between them count as one. Where two bands cross, the interpolation can make the crossing look like a valley.", "The sums count the calculated bands' states within 1.2 eV of the band edges, with BoltzTraP2's limit on the Fermi function's argument (fd._FD_XMAX) set to 60. For the second set, our script finds the mean squared velocity at each energy in bins of 0.005 meV, on up to eight randomly shifted k-meshes.", "BoltzTraP2 interpolated the bands from 1,913 k-points that symmetry leaves distinct, and misses further points near the edges by about 2 meV. The crystal's lattice planes lie up to 11.2 Å apart, so each k-point near a band edge was put on a line of 16 across the zone, at right angles to those planes. As a check, the sums were repeated with lines of half as many, and with a Fourier series that is smoother from one line to the next, each time with other random shifts. That changes the given tables of Seebeck coefficients and conductivities by 2% or less, with a coefficient's size taken as at least 86 μV/K and at most 500.", "The undoped crystal's own electrons and holes change the coefficient by 10 μV/K or more up to 10¹⁸ per cm³ at 600 K and up to 10¹⁹ at 900 K, and the second set's often at heavier doping and lower temperature too. Those values hang on the gap, and on giving electrons and holes the same relaxation time.", "The highest power factor is sought among the dopings of 10¹⁷ to 10²¹ per cm³ that give the coefficient the carriers' own sign, and leave the Fermi level within 0.5 eV of the gap. At 300, 600 and 900 K it is still rising at one of those limits. At 300 and 600 K its coefficient is under 100 μV/K in size, so the carriers' own conduction of heat would leave a poor thermoelectric.", "The remaining notes are on the crystal's structure and ground state.", "In r²SCAN+rVV10, a gap as narrow as this crystal's is often half the real one, or less."]}, "run_times": {"this_property": ["r²SCAN single point, 2 runs (10 atoms): 8 s (25 k-points) and 14 s (120 k-points) on 4 vCPUs (AMD EPYC).", "r²SCAN single point with band energies (10 atoms, 80 k-points, bands at 92 k-points): 14 s on 16 vCPUs (AMD EPYC).", "r²SCAN single point with band energies, 3 runs (10 atoms, 80 k-points): from 15 s (bands at 17 k-points) to 24 s (bands at 43 k-points) on 4 vCPUs (AMD EPYC), summing to 62 s.", "r²SCAN+SOC single point with band energies, 12 runs (10 atoms, 64 k-points): from 17 s (bands at 4 k-points) to 75 s (bands at 87 k-points) on 16 vCPUs (Intel Xeon), summing to 8.5 min.", "Gaussian-process model of a hybrid's correction to the bands, 3 runs: 2 s each on 4 vCPUs (AMD EPYC), summing to 6 s.", "HSE06+SOC single point with band energies, 3 runs (10 atoms, 15 k-points, light settings): from 39 s (bands at 9 k-points) to 43 s (bands at 12 k-points) on 32 vCPUs (Intel Xeon), summing to 2.0 min.", "r²SCAN+SOC single point with band energies, 14 runs (10 atoms, 64 k-points): from 79 s to 4.2 min (both of those: bands at 98 k-points) on 16 vCPUs (Intel Xeon), summing to 29 min.", "BoltzTraP2, band interpolation and Boltzmann transport, 3 runs (10 atoms, 10 bands): from 25 s to 47 s (both of those: 1,913 irreducible k-points) on 4 vCPUs (AMD EPYC), summing to 1.7 min.", "BoltzTraP2, band interpolation and search for valleys (10 atoms, 10 bands, 551 irreducible k-points): 10 s on 4 vCPUs (AMD EPYC).", "Together these used 11 vCPU-hours."]}}